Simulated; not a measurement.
{"what": "the Ti 2p XPS line, atom by atom", "series": ["the Ti 2p line in this stack, by the atom's bonds and depth, with typical atoms of the commonest and the most unlike bondings", "the Ti 2p line of Ti in each bonding at an interface, from that of the TiN electrode there, by the stack"], "stack": "amorphous HfO₂ and amorphous SiO₂ between TiN(001) electrodes with 1.7 more O per nm²", "model": "The clean cell has 311 atoms and an area of 116 Å², with sides of 10.8 and 10.8 Å. It repeats the electrode and the oxide with no vacuum, so it's a shorted capacitor with two interfaces, whose outer planes of metal are 23.0 Å apart. The amorphous HfO₂ lies at interface 1 and reaches 12.2 Å from it, and the amorphous SiO₂ at interface 2. The electrode is 5 atomic planes of rock-salt TiN(001). It has r²SCAN's lattice. The oxide has 2 O atoms beyond its formula for each interface. So thin a glass lies partly in layers along the electrodes. The clean stack has fields of its own, which a charged defect feels: its bands fall towards the boundary between the oxides from both sides, by about 1.2 eV through the SiO₂. The learned potential PET-MAD melted the oxide and cooled it over 19 ps to its bulk's density, with springs that kept the electrode whole, the silica fully bonded and the layers from mixing. r²SCAN took the lowest of 3 such stacks, tried 56 local disturbances on it (none of the last round lowered it by over 0.06 eV), and relaxed its atoms and period. It is one model, and a real interface has many structures. A barrier comes from a straight line through the oxide's inner potentials, extended towards the metal, though in a glass they can bend. ", "method": "XPS binding energies by ΔSCF in VASP 6.6.1, with plane waves to 420 eV and PAW potentials, in the meta-GGA r²SCAN, the meta-GGA LAK and the GGA PBEsol, each self-consistent. A binding energy is the total energy with one core electron taken from one atom, less the ground state's, with the atoms held. The valence electrons relax about the hole. The hole is spherical and has no spin, and the other core electrons are frozen, so there are no multiplets, spin–orbit splittings, satellites or widths. The structures were relaxed beforehand in our DFT code's r²SCAN. The runs have the one k-point (¼, ¼, 0), 0.2 eV of Gaussian smearing and no spin. The electron goes to the Fermi level, so the cell stays neutral. The hole's periodic images are removed by this study's own model of a Gaussian charge between grounded plates, with the oxide's calculated optical permittivity. The metal's electrons screen the hole, partly on its own atom, whose gain is counted in the bands within about 1 eV of the Fermi level. Holes are made only in the metal and within about 5.5 Å of it, since in so small a cell a further one and its images can pull the oxide's conduction band down to the Fermi level. The PAW files are Hf_sv_GW, N, O, Si_GW and Ti_sv. Where mixing didn't settle, a run went on by direct minimisation, and any error from FEXCP is that first try's.", "known_errors": "Against measurements, this study's HSE06 values (r²SCAN's at metals) were off on average by 0.32 eV (28.4%) in 55 shifts of atoms at interfaces or defects (with the right sign in 50 of the 51 of 0.3 eV or more), 0.33 eV (12.1%) in 16 shifts between layers (with the right sign in 16 of the 16 of 0.3 eV or more) and 0.42 eV (42% of a typical shift of 1 eV) in 38 lines counted from another element's or from a metal's Fermi level. Our marks are 25% with nine right signs in ten for each of the first two groups, and 0.5 eV for the third. By those, the first misses. Without GeO₂'s values, whose miss led us to change Ge's PAW file, the first group was 0.29 eV (26.6%) off, and the first misses. 49 more measured values have no calculated one. A measured peak's assignment to a bonding is itself often inferred, and some were measured on another shell, as Ga's and Ge's 3d. As a test of the frozen core, HSE06's shifts between gas molecules were set against all-electron ΔSCF in PySCF: Ti 2p was, in one shift, 0.29 eV (7%) too large. The oxide's binding energies include this model's interface dipole, and are probably too high: against 18 measurements, such stacks' barriers for electrons in our DFT code's HSE06 were 0.8 eV off on average (25%) with oxidised interfaces and 1.3 eV (42%) with stoichiometric ones, mostly too low. In r²SCAN, in two stacks on Ru, a 4 × 4 mesh of k-points lowered the metal's line by 0.12 to 0.13 eV, which can be most of a metal atom's shift, and six of the oxide's by up to 0.06 eV (6% of a shift of 1 eV). In four stacks, twice the area moved eight of the oxide's lines by −0.07 to +0.12 eV. It raised most those whose hole draws part of an electron into the oxide, as happens where the barrier is low. ", "conventions": "A shift is positive where the binding energy is higher, and counts from a layer's mean line in the clean stack: Ti 2p from that of the electrode. A mean line is that of the layer's regular inner atoms, with their mean initial state and the mean screening of up to three of them. In the oxide they are those 3 to 5.5 Å from the metal, which screens them more than it would a thick film, and so unevenly that this zero is uncertain by a few tenths of an eV. A shift's initial-state part is that of the core's Kohn–Sham level in the ground state, and its final-state part is the rest, which comes from how the hole is screened. Each binding energy is calculated as a difference from the same line in a gas, and put on an absolute scale by the measured Ti 2p₃/₂ at 465.4 eV in TiCl₄ (as given in Kahk, Faraday Discuss., 236, 364, 2022). A shift uses no measured value. Bader charges are our DFT code's, in r²SCAN, without the hole. Atoms keep their numbers in the clean stack. A depth counts from the plane that divides two layers, which an interface's own atoms can lie on either side of.", "mean_lines": [{"line": "Ti 2p", "layer": "electrode", "inner_atoms": 13, "of_which_a_hole_counts_in_the_mean": 1, "shift_eV": "the zero", "Ti 2p₃/₂ binding energy from the Fermi level, eV": {"r²SCAN": 455.13, "LAK": 455.0, "PBEsol": 455.57}, "standard_deviation_of_their_initial_state_shifts_in_PBEsol_eV": 0.04}], "atoms_with_a_hole": [{"atom": "Ti124", "place": "in the electrode's outer plane at interface 1", "bonds_angstrom": {"O165": 2.05, "N90": 2.063, "N121": 2.093, "N120": 2.097, "N113": 2.147, "N112": 2.154}, "bader_charge": 1.94, "Ti 2p shift, eV": {"r²SCAN": 0.23, "LAK": 0.25, "PBEsol": 0.17}, "parts_of_PBEsol's_shift_eV": {"initial_state": 0.19, "final_state": -0.02}, "Ti 2p₃/₂ binding energy from the Fermi level, eV": {"r²SCAN": 455.36, "LAK": 455.25, "PBEsol": 455.75}}, {"atom": "Ti19", "place": "in the electrode's outer plane at interface 2", "bonds_angstrom": {"O310": 1.846, "N1": 2.123, "N16": 2.133, "N7": 2.14, "N8": 2.168, "N37": 2.249}, "bader_charge": 2.07, "Ti 2p shift, eV": {"r²SCAN": 0.86, "LAK": 0.92, "PBEsol": 0.71}, "parts_of_PBEsol's_shift_eV": {"initial_state": 0.65, "final_state": 0.06}, "Ti 2p₃/₂ binding energy from the Fermi level, eV": {"r²SCAN": 455.99, "LAK": 455.92, "PBEsol": 456.29}}, {"atom": "Ti15", "place": "in the electrode's outer plane at interface 2", "bonds_angstrom": {"N33": 1.977, "N11": 2.105, "N23": 2.106, "N4": 2.107, "N10": 2.12}, "bader_charge": 1.88, "Ti 2p shift, eV": {"r²SCAN": 0.19, "LAK": 0.22, "PBEsol": 0.12}, "parts_of_PBEsol's_shift_eV": {"initial_state": 0.12, "final_state": 0.0}, "Ti 2p₃/₂ binding energy from the Fermi level, eV": {"r²SCAN": 455.31, "LAK": 455.22, "PBEsol": 455.69}}, {"atom": "Ti73", "place": "4.2 Å into the electrode from the electrode's outer plane at interface 2", "bonds_angstrom": {"N39": 2.092, "N69": 2.11, "N61": 2.119, "N91": 2.123, "N70": 2.127, "N62": 2.128}, "bader_charge": 1.83, "Ti 2p shift, eV": {"r²SCAN": 0.0, "LAK": 0.0, "PBEsol": 0.0}, "parts_of_PBEsol's_shift_eV": {"initial_state": 0.0, "final_state": 0.0}, "Ti 2p₃/₂ binding energy from the Fermi level, eV": {"r²SCAN": 455.13, "LAK": 455.01, "PBEsol": 455.57}}], "agreement_of_the_functionals_on_those_shifts": {"margin": 0.1, "all methods": {"on_each_atom's_sign": {"agree": 3, "disagree": 0, "too_close_to_tell": 1}, "on_each_pair's_order": {"agree": 5, "disagree": 0, "too_close_to_tell": 1}}, "LAK against r²SCAN": {"on_each_atom's_sign": {"agree": 3, "disagree": 0, "too_close_to_tell": 1}, "on_each_pair's_order": {"agree": 5, "disagree": 0, "too_close_to_tell": 1}, "mean_difference": 0.0275, "mean_absolute_difference_as_percent_of_the_mean_size": 8.6, "mean_absolute_difference_in_changes_between_atoms_as_percent_of_their_mean_size": 7.3}, "PBEsol against r²SCAN": {"on_each_atom's_sign": {"agree": 3, "disagree": 0, "too_close_to_tell": 1}, "on_each_pair's_order": {"agree": 5, "disagree": 0, "too_close_to_tell": 1}, "mean_difference": -0.07, "mean_absolute_difference_as_percent_of_the_mean_size": 21.9, "mean_absolute_difference_in_changes_between_atoms_as_percent_of_their_mean_size": 17.6}}, "PBEsol's initial-state shifts of all the Ti atoms, with no hole": [{"layer": "electrode", "bonded_to": "five N", "atoms": 6, "mean_eV": 0.1, "range_eV": [0.05, 0.14]}, {"layer": "electrode", "bonded_to": "six N", "atoms": 39, "mean_eV": -0.04, "range_eV": [-0.22, 0.12]}, {"layer": "electrode", "bonded_to": "five N and one O", "atoms": 20, "mean_eV": 0.37, "range_eV": [0.03, 0.83]}], "median minutes for one hole on 32 CPUs, with each functional starting from the last one's orbitals": {"PBEsol": 22.9, "r²SCAN": 16.7, "LAK": 12.7}, "run_times": ["single points of the ground state in VASP, in PBEsol, then r²SCAN, then LAK (311 atoms): 2,135 s on 32 vCPUs (AMD EPYC).", "single points with a core hole in VASP, in PBEsol, then r²SCAN, then LAK, 4 runs (311 atoms): 1,984 to 3,475 s each on 32 vCPUs (AMD EPYC, Intel Xeon)."]}